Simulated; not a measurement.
{"formula": "La4MgIr", "space_group": "F-43m", "property": "surface energy and work function", "of": {"face": "(1 1 1)", "terminations": ["3 La, with Mg at 0.65 Å, 3 La at 1.30 Å and 3 Ir at 1.70 Å beneath it as cut", "3 La, with Mg3Ir at 0.15 Å beneath it as cut"]}, "method": {"name": "r²SCAN on a slab", "program": "dft", "known_error": "In our r²SCAN tests, work functions were 0.2 eV too low on average and up to 0.7 (37 faces of 16 crystals), and five elements' mean surface energies within 21% of measurement; compounds' are untested."}, "notes": ["The surface stress is rough: in our test on one face of a metal, it went from 0.8 to 1.9 N/m with the mesh and the thickness.", "The cut breaks 16.7 La–La (3.65 to 3.88 Å), 10.0 La–Mg (3.71 to 3.72 Å), 6.7 La–Ir (2.95 to 3.65 Å) and 3.3 Mg–Mg (3.17 Å) bonds per nm², for the two new faces together.", "The slab's two sides differ, so its energy and stress are their means, and any pair of numbers is in the order of the terminations.", "The slab is bare and stoichiometric. A learned potential (PET-OMat) chose its cut and starting positions, from which r²SCAN relaxed it, with its middle held. A reconstruction may have been missed, and no other thickness was tried.", "The values leave out spin–orbit coupling."], "caution": "Some of these results are doubtful; see the notes after them.", "values": {"mean_surface_energy_J_per_m2": 0.82, "work_function_eV": [2.69, 2.71], "mean_tensile_surface_stress_averaged_over_directions_N_per_m": 0.7, "outer_atoms_move_out_from_slab_middle_A": [{"La": -0.12}, {"La": 0.28}]}, "structure": {"cell": {"a": 14.417}, "sites": [["La", "16e", 0.0949, 0.0949, 0.0949], ["La", "24f", 0.3098, 0, 0], ["La", "24g", 0.5615, 0.25, 0.25], ["Mg", "16e", 0.3278, 0.3278, 0.3278], ["Ir", "16e", 0.891, 0.891, 0.891]], "relaxed_in": "r²SCAN", "starting_structure": "a calculated one from the Materials Project", "slab": {"atoms": 48, "thickness_A": 16.6, "surface_cell": {"a": 10.19, "b": 10.19, "gamma": 120.0}}}, "ground_state": {"method": "r²SCAN", "program": "dft", "energy_above_hull_meV_per_atom": 0, "magnetic_order": "none"}, "notes_on_the_results": {"notes": ["Another cut of this face, which the learned potential puts about as low or lower, wasn't calculated to the end or failed a check."]}, "run_times": {"this_property": ["The learned potential PET-OMat, first guess at the structure, which DFT may not use (24 atoms): 10 s on 4 vCPUs (AMD EPYC).", "The learned potential PET-OMat, screening and relaxations of candidate slabs, 3 runs (at most 112 atoms): from 38 s (1 face) to 2.1 min (8 faces) on 16 vCPUs, summing to 4.1 min.", "r²SCAN relaxation in a fixed cell, 4 runs (cell with vacuum): from 2.7 min (48 atoms, 16 k-points, 6 steps) to 9.5 min (72 atoms, 12 k-points, 8 steps) on 16 vCPUs (Intel Xeon), summing to 22 min.", "r²SCAN single point, 8 runs: from 1.7 min (48 atoms, 36 k-points, cell with vacuum) to 9.1 min (96 atoms, 18 k-points, cell with vacuum) on 16 vCPUs, summing to 43 min.", "r²SCAN relaxation in a fixed cell, unfinished (96 atoms, 12 k-points, cell with vacuum): 6.3 h on 16 vCPUs (Intel Xeon).", "Together these used 118 vCPU-hours.", "These runs were for 5 cuts of its faces together."]}}